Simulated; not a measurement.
{"formula": "KTe3O6F", "space_group": "R-3", "property": "lattice thermal conductivity", "of": {"temperature_K": 300}, "method": {"name": "the phonons' Boltzmann equation with three-phonon, four-phonon and isotope scattering, and wave-like tunnelling between branches, on forces from r²SCAN", "program": "The DFT code, phono3py 4.13 and FourPhonon 1.3, with our own scripts for the force constants", "known_error": "In our test of r²SCAN near 300 K on 7 crystals with such strongly damped phonons, it was typically a factor of 1.4 from the measured value, and mostly too low."}, "notes": ["The conductivity is a mean over directions, for the perfect lattice as it is at 0 K, whether or not that survives to this temperature.", "The force constants were fitted to the forces in 64 randomly displaced supercells, with Born charges found by perturbation theory with r²SCAN.", "The strongest bonds set the cubic forces' share, which says little of a loosely held atom.", "The carriers' medians are weighted by the heat that each mode carries, and that of the free path needn't be the product of the other two. These medians follow whichever modes still carry the heat, so more scattering can raise them.", "The carriers' speed along a direction is only its part that way, and the figures that name no direction are of the mean.", "Branches are counted from the lowest at each wavevector.", "The phonons' mesh has 225 wavevectors, and a listed mode's share of the heat is that of all its equivalent wavevectors together. The modes nearest Γ also stand for the longer waves that the mesh misses, so their shares, and those of the lowest frequencies, depend on the mesh.", "Tunnelling between branches is in the conductivity, and is left out of the shares of the heat and of the medians.", "An element's sites are numbered in the order in which the structure lists them.", "Wavevectors q are in the reciprocal axes of the conventional cell.", "The values leave out spin–orbit coupling.", "The remaining notes are on the crystal's structure and ground state.", "The gap in r²SCAN is typically 20 to 30% too narrow, by our tests."], "caution": "Some of these results are doubtful; see the notes after them.", "values": {"conductivity_W_per_m_K": 1.1, "conductivity_by_axis_W_per_m_K": {"a": 1.4, "b": 1.4, "c": 0.5}, "isotopically_pure_conductivity_W_per_m_K": 1.1, "conductivity_in_100_nm_grains_W_per_m_K": 1.0, "conductivity_by_axis_within_one_100_nm_grain_W_per_m_K": {"a": 1.3, "b": 1.3, "c": 0.45}, "frequency_below_which_heat_is_carried_in_100_nm_grains_cm-1": {"50%": 40, "90%": 224}, "percent_of_heat_by_the_lowest_three_branches_in_100_nm_grains": 56, "lattice_thermal_diffusivity_mm2_per_s": 0.53, "isochoric_heat_capacity_MJ_per_m3_K": 2.04, "heat_carriers": {"median_free_path_nm": 5.3, "median_speed_km_per_s": 1.5, "median_lifetime_ps": 3.4, "percent_of_heat_capacity_that_carries_half_the_heat": 1.5}, "heat_carriers_along_the_best_direction": {"median_speed_km_per_s": 1.3, "median_lifetime_ps": 2.9, "percent_of_heat_capacity_that_carries_half_the_heat": 1.2}, "heat_carriers_along_the_worst_direction": {"median_speed_km_per_s": 1.2, "median_lifetime_ps": 6.5, "percent_of_heat_capacity_that_carries_half_the_heat": 0.3}, "frequency_below_which_heat_is_carried_cm-1": {"50%": 37, "90%": 200}, "percent_of_heat_by_frequency_cm-1": {"0 to 50": 60, "50 to 100": 20, "100 to 150": 5, "150 to 200": 6, "200 to 250": 2, "250 to 300": 1, "300 to 350": 1, "350 to 400": 1, "over 400": 5}, "percent_of_heat_by_branch": {"1": 17, "2": 24, "3": 19, "4": 5, "5": 5, "6": 3, "7 to 66": 27}, "modes_that_carry_the_most_heat": [{"branch": 3, "at": "q = (1/5, 0, 0)", "equivalent_wavevectors": 6, "frequency_cm-1": 34, "speed_km_per_s": 3.9, "lifetime_ps": 5.7, "percent_of_heat": 7.2}, {"branch": 2, "at": "q = (1/5, 0, 0)", "equivalent_wavevectors": 6, "frequency_cm-1": 19, "speed_km_per_s": 2.3, "lifetime_ps": 13, "percent_of_heat": 5.4}, {"branch": 3, "at": "q = (1/5, 0, 1/3)", "equivalent_wavevectors": 6, "frequency_cm-1": 37, "speed_km_per_s": 3.4, "lifetime_ps": 5.5, "percent_of_heat": 4.4}, {"branch": 2, "at": "q = (0, 1/5, 1/3)", "equivalent_wavevectors": 6, "frequency_cm-1": 23, "speed_km_per_s": 2.0, "lifetime_ps": 13, "percent_of_heat": 3.8}, {"branch": 1, "at": "q = (1/5, 0, 0)", "equivalent_wavevectors": 6, "frequency_cm-1": 11, "speed_km_per_s": 1.4, "lifetime_ps": 24, "percent_of_heat": 3.6}, {"branch": 3, "at": "q = (0, 1/5, 1/3)", "equivalent_wavevectors": 6, "frequency_cm-1": 35, "speed_km_per_s": 3.2, "lifetime_ps": 2.9, "percent_of_heat": 2.2}, {"branch": 2, "at": "q = (1/5, 0, 1/3)", "equivalent_wavevectors": 6, "frequency_cm-1": 19, "speed_km_per_s": 1.8, "lifetime_ps": 8.7, "percent_of_heat": 2.1}, {"branch": 1, "at": "q = (1/5, 0, 1/3)", "equivalent_wavevectors": 6, "frequency_cm-1": 18, "speed_km_per_s": 1.8, "lifetime_ps": 9.0, "percent_of_heat": 2.0}], "heat_capacity_weighted_anharmonic_linewidth_percent_of_frequency": 5.5, "cubic_forces_at_classical_thermal_displacements_percent_of_harmonic": 15, "four_phonon_percent_of_heat_carrying_phonons_scattering": 13, "tunnelling_percent_of_conductivity": 39}, "structure": {"cell": {"a": 9.461, "c": 14.125}, "sites": [["K", "6c", 0, 0, 0.1541], ["Te", "18f", 0.018, 0.2649, 0.6291], ["O", "18f", 0.0343, 0.4749, 0.6213], ["O", "18f", 0.0363, 0.5705, 0.9204], ["F", "6c", 0, 0, 0.3431]], "relaxed_in": "r²SCAN", "starting_structure": "a measured one from the Crystallography Open Database"}, "ground_state": {"method": "r²SCAN", "program": "dft", "energy_above_hull_meV_per_atom": 0, "magnetic_order": "none"}, "notes_on_the_results": {"notes": ["The conductivity would be 10% higher without four-phonon scattering, and unchanged in the relaxation-time approximation.", "Our own correction for the longest sound waves, which phono3py's mesh samples poorly, gives 9% of the conductivity.", "The grains' walls are taken to scatter every phonon. The conductivity in grains includes 0.43 W/(m K) of tunnelling, which was calculated again with the walls' scattering added to the modes' widths. The values by axis within one grain include tunnelling.", "Tunnelling isn't calculated again for the mean values without four-phonon scattering and with one isotope of each element, but is held at 0.43 W/(m K).", "By the fitted force constants, the lowest optical mode at Γ is 64 cm⁻¹, with 73% of its kinetic energy on Te and 25% on O (23% on O1); and the lowest mode of the waves that double the cell, at q = (1/2, 0, 1/2), is 29 cm⁻¹, moving the atoms mostly along c, with 66% of its kinetic energy on Te and 32% on O (25% on O1). Under 40 cm⁻¹ the fit can be off by tens of cm⁻¹, and can hide a weak instability. A mode can be low because its atoms are heavy, so these shares needn't show which atom is held most loosely.", "At 300 K its phonons are strongly damped. Heat then also shifts their frequencies, which is left out, and can change the value by a third or more.", "A separate calculation of its harmonic spectrum, by frozen waves, found no imaginary mode at its own wavevectors."]}, "run_times": {"this_property": ["Drawing of randomly displaced supercells: 3 s on 4 vCPUs (AMD EPYC).", "r²SCAN single point, 68 runs: from 8 s (66 atoms, 4 k-points) to 29 s (110 atoms, 4 k-points) on 16 vCPUs (AMD EPYC), summing to 18 min.", "r²SCAN DFPT permittivity and Born charges with their ground state (22 atoms, 32 k-points, further k-points of its own for the field's response): 15 s on 16 vCPUs (AMD EPYC).", "phono3py and FourPhonon, phonon Boltzmann transport with three-phonon scattering and randomly sampled four-phonon processes, after a fit of force constants to given forces (22 atoms, 225 three-phonon q-points): 3.5 min on 16 vCPUs (Intel Xeon).", "Together these used 5.9 vCPU-hours."]}}